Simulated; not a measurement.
{"formula": "Y3IrGa3Ge2", "space_group": "P-62m", "property": "Mössbauer parameters", "of": {"nucleus": "193Ir"}, "method": {"name": "r²SCAN", "program": "dft", "known_error": "These runs use's own PAW data, which differ from the ground state's."}, "notes": ["Spin–orbit coupling is left out, which can move the gradients at and beside Ir. In our tests it moved some heavy elements' by next to nothing, and Bi's in Bi₂Se₃ by over half.", "The line was fitted to shifts from −2.26 to +0.26 mm/s, so one outside that range may be further off."], "structure": {"cell": {"a": 6.967, "c": 4.197}, "sites": [["Y", "3f", 0.4113, 0, 0], ["Ir", "1a", 0, 0, 0], ["Ga", "3g", 0.7697, 0, 0.5], ["Ge", "2d", "1/3", "2/3", 0.5]], "relaxed_in": "r²SCAN", "starting_structure": "a calculated one from the Alexandria database"}, "values": {"sites": {"Ir": {"isomer_shift_mm_per_s": 0.35, "quadrupole_splitting_mm_per_s": 0.82, "Vzz_1e21_V_per_m2": 5.3, "asymmetry": 0, "Vzz_axis": "along c"}}}, "ground_state": {"method": "r²SCAN", "program": "dft", "energy_above_hull_meV_per_atom": 0, "magnetic_order": "none"}, "notes_on_the_results": {"notes": ["The parameters are for atoms at rest. Velocities are for the γ ray of 73 keV. The splitting has the sign of eQVzz, for the ground level's tabulated quadrupole moment Q of +751 mb (Stone, IAEA, INDC(NDS)-0833, 2021).", "By Löwdin's projections in the DFT code, Ir's d orbitals hold 8.04 electrons, and dxy + dx²−y² − (dxz + dyz)/2 − dz² is +0.19, with z along the axis of Vzz. These counts move charge from anions to cations, so they compare only between sites with like neighbours, and to about 0.03 electron. A positive imbalance makes Vzz more positive, but uneven p orbitals, which aren't counted, often outweigh it.", "The isomer shift is against Ir metal, from the density at the nucleus by a straight line that is fitted to the measured shifts of 7 sites. So few sites make the known error itself unsure, and five of them are complex ions, which we calculated in salts of our own choice."]}, "run_times": {"this_property": ["r²SCAN single point with electric field gradients (9 atoms, 2,880 k-points): 2.2 min on 4 vCPUs (Intel Xeon).", "r²SCAN single point with electric field gradients on a coarser k-mesh as a check (9 atoms, 1,215 k-points): 28 s on 4 vCPUs (Intel Xeon).", "r²SCAN single point (9 atoms, 588 k-points): 33 s on 4 vCPUs (AMD EPYC).", "Together these used 13 vCPU-minutes."]}}